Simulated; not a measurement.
{"formula": "Hf3FeGe3", "space_group": "C2/m", "property": "relaxed structure and formation energy", "method": {"name": "r²SCAN", "program": "dft", "known_error": "On magnetic metals in our tests, it missed measured formation enthalpies by 0.08 eV per atom and volumes by 2% on average. Its competing phases and elements may have used any of our builds. Put on one zero, their energies agreed within 0.13 meV per atom in nine of ten, but about one magnetic run in fifty ended in another state."}, "notes": ["A learned potential took the relaxation's first steps, and DFT finished it. No distortion of lower symmetry was looked for, except any that an order of spins or orbitals brings, so the crystal may be unstable against one.", "The values with spin–orbit coupling rest on a further run, with no atom moved and the spins started along c. All the others leave it out.", "The hull is built from a list of measured and predicted phases of these elements, in the same method. Most of those were relaxed by a learned potential and then loosely by DFT, which in a few left the potential's cell as it was.", "In our tests the cohesive energies of 22 transition metals missed by 0.4 eV per atom on average, and a compound carries its elements' errors in proportion.", "The states at the Fermi level are averaged over about 0.1 eV.", "A label such as Hf1 counts that element's sites, in the structure's order.", "The formation energy is relative to hcp Hf, ferromagnetic bcc Fe and diamond Ge.", "Our list of phases has no other structure of this formula, so none was compared.", "r²SCAN puts the magnetic metals Cr, Fe and Co too low in energy beside many of their compounds, so one that has been made can seem unstable, most of all where that element is among its competing phases. In our tests, the formation energies of CoSb, Co₂P, Zr₂Co, HfCo₂, FeGe, FeSi and Cr₃Si lay about 0.1 to 0.2 eV per atom above measured ones, but those of Pt's alloys with Cr or Fe (CrPt₃, FePt, FePt₃ and Fe₃Pt) lay about as far below.", "r²SCAN can give a metal moments that are too large, or that the real one lacks, and can choose the wrong order."], "caution": "Some of these results are doubtful; see the notes after them.", "values": {"formation_energy_eV_per_atom": -0.6, "energy_above_hull_meV_per_atom": 35, "cohesive_energy_eV_per_atom": 5.66, "band_gap_eV": 0.0, "states_at_fermi_level_per_eV_per_atom": 0.4, "unenhanced_sommerfeld_coefficient_mJ_per_K2_per_mol_of_atoms": 0.94, "density_g_per_cm3": 11.22, "volume_Å3_per_atom": 17.11, "magnetic_order": "antiferromagnetic", "kind_of_order_is_decided_in_this_method": true, "net_moment_μB_per_formula_unit": 0.0, "formation_energy_with_spin_orbit_eV_per_atom": -0.601, "band_gap_with_spin_orbit_eV": 0.0, "states_at_fermi_level_with_spin_orbit_per_eV_per_atom": 0.39, "dimensions_of_bonding": 3, "is_polar": false, "nearest_neighbours_Å": {"Fe–Ge": 2.32, "Ge–Ge": 2.57, "Hf–Ge": 2.69}, "neighbours": {"Hf1": "7 Ge at 2.72 to 3.20 Å, 4 Fe (2 at 2.76, 1 at 3.02 and 1 at 3.09 Å) and 5 Hf at 3.37 to 3.67 Å", "Hf2": "7 Ge at 2.69 to 3.03 Å and 10 Hf at 3.34 to 3.89 Å", "Hf3": "6 Ge (3 at 2.74, 1 at 2.83 and 2 at 2.93 Å), 2 Fe at 3.08 Å and 6 Hf (1 at 3.34, 3 at 3.44 and 2 at 3.45 Å)", "Fe": "4 Ge (2 at 2.32, 1 at 2.42 and 1 at 2.44 Å), 6 Hf at 2.76 to 3.09 Å and 2 Fe at 3.07 Å", "Ge1": "3 Fe (2 at 2.32 and 1 at 2.42 Å), 1 Ge at 2.57 Å and 6 Hf at 2.74 to 3.20 Å", "Ge2": "2 Ge at 2.58 and 2.61 Å and 7 Hf at 2.69 to 3.03 Å", "Ge3": "1 Fe at 2.44 Å, 1 Ge at 2.61 Å and 7 Hf at 2.72 to 2.93 Å"}, "lowest_mixture_of_other_formulas": [{"formula": "Hf5Ge4", "space_group": "Pnma", "share_of_atoms": 0.429, "formation_energy_eV_per_atom": -0.763, "structure_is_from": "the Materials Project"}, {"formula": "HfFeGe", "space_group": "Pnma", "share_of_atoms": 0.429, "formation_energy_eV_per_atom": -0.557, "structure_is_from": "our own calculations"}, {"formula": "HfGe2", "space_group": "Cmcm", "share_of_atoms": 0.143, "formation_energy_eV_per_atom": -0.479, "structure_is_from": "the Materials Project"}], "energy_above_that_mixture_meV_per_atom": 35}, "structure": {"cell": {"a": 10.03, "b": 3.886, "c": 13.103, "beta": 110.27}, "sites": [["Hf", "4i", 0.0261, 0, 0.3796], ["Hf", "4i", 0.1033, 0, 0.9192], ["Hf", "4i", 0.2434, 0, 0.2263], ["Fe", "4i", 0.2689, 0, 0.5946], ["Ge", "4i", 0.3654, 0, 0.4487], ["Ge", "4i", 0.375, 0, 0.9262], ["Ge", "4i", 0.4708, 0, 0.7644]], "relaxed_in": "r²SCAN", "before_relaxation": {"source": "a calculated one from the Alexandria database", "space_group": "C2/m", "cell": {"a": 10.002, "b": 3.92, "c": 13.07, "beta": 110.31}, "sites": [["Hf", "4i", 0.0289, 0, 0.3832], ["Hf", "4i", 0.0998, 0, 0.9175], ["Hf", "4i", 0.2416, 0, 0.2274], ["Fe", "4i", 0.2645, 0, 0.5889], ["Ge", "4i", 0.364, 0, 0.4475], ["Ge", "4i", 0.3736, 0, 0.9262], ["Ge", "4i", 0.4678, 0, 0.7598]]}}, "notes_on_the_results": {"notes": ["The relaxed crystal is itself among the listed phases, one from Alexandria.", "In its magnetic order, a distortion shifts atoms by up to 0.02 Å, which is averaged out in the structure that is given."]}, "run_times": {"relaxation_and_ground_state": ["The learned potential PET-OMat, first guess at the structure, which DFT may not use (14 atoms): 11 s on 4 vCPUs (AMD EPYC).", "r²SCAN single point, 20 runs: from 18 s (14 atoms, 200 k-points, light settings) to 6.7 min (28 atoms, 120 k-points, spin-polarised, light settings) on 4 vCPUs, summing to 39 min.", "r²SCAN single point, 5 runs (spin-polarised): from 5 s (28 atoms, 100 k-points, light settings) to 12 s (56 atoms, 120 k-points) on one H100 GPU, summing to 39 s.", "r²SCAN single point, 7 runs (spin-polarised, light settings): from 29 s (28 atoms, 100 k-points) to 92 s (56 atoms, 50 k-points) on 16 vCPUs, summing to 7.3 min.", "r²SCAN relaxation, 4 runs (spin-polarised): from 66 s (14 atoms, 200 k-points, 9 steps) to 3.1 min (56 atoms, 48 k-points, 7 steps) on 16 vCPUs, summing to 8.5 min.", "r²SCAN relaxation (28 atoms, 100 k-points, spin-polarised, 7 steps): 9 s on one H100 GPU.", "r²SCAN relaxation (14 atoms, 200 k-points, 7 steps): 6.3 min on 4 vCPUs (AMD EPYC 7571).", "r²SCAN single point with band energies (56 atoms, 120 k-points, bands at 104 k-points, spin-polarised): 8.1 min on 16 vCPUs (AMD EPYC).", "r²SCAN single point with density of states (56 atoms, 36 k-points, 288-point k-mesh for the density of states, spin-polarised): 4.4 min on 16 vCPUs (AMD EPYC).", "r²SCAN+SOC single point with density of states (56 atoms, 36 k-points, 288-point k-mesh for the density of states): 15 min on 16 vCPUs (AMD EPYC).", "Together these used 15 vCPU-hours and 48 s of an H100."]}}